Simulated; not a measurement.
{"formula": "GaTa4Se8", "space_group": "F-43m", "property": "electron–phonon coupling and superconductivity", "method": {"name": "An attempt at harmonic phonons and their coupling to the electrons by linear response in PBEsol, with spin–orbit coupling, and then at the isotropic Eliashberg equations, with an assumed μ* of 0.13, the conventional value (arXiv:cond-mat/9604124), which we take at the phonons' root mean square energy", "program": "dft"}, "notes": ["The second relaxation has no spin–orbit coupling.", "It's in PBEsol since we don't run r²SCAN's linear response with spin–orbit coupling."], "caution": "Some of these results are doubtful; see the notes after them.", "values": {"electron_phonon_coupling_lambda": null, "superconducting_temperature_K": null}, "structure": {"cell": {"a": 10.442}, "sites": [["Ga", "4a", 0, 0, 0], ["Ta", "16e", 0.3979, 0.3979, 0.3979], ["Se", "16e", 0.1348, 0.1348, 0.1348], ["Se", "16e", 0.6352, 0.6352, 0.6352]], "relaxed_in": "r²SCAN", "starting_structure": "a measured one from the Crystallography Open Database"}, "ground_state": {"method": "r²SCAN", "program": "dft", "energy_above_hull_meV_per_atom": 2, "magnetic_order": "none"}, "notes_on_the_results": {"notes": ["No value is given. It is a semimetal or a poor metal, with a plasma energy of 1.2 eV in PBEsol, whose few carriers depend too much on the functional and the mesh.", "The run's numbers follow all the same. They may be far off.", "The DFT code relaxed the crystal again in PBEsol, where its volume is 3.0% smaller. Linear response gave its harmonic phonons and their coupling to the electrons, with spin–orbit coupling, on a mesh that stands for a supercell 15 Å wide. The electrons' smearing of 0.4 eV, with which the phonons were calculated, can hide a weak charge-density wave. For the sums over the Fermi surface, the phonons and their coupling were interpolated onto a much denser mesh.", "Coupling: λ = 6.55, with 0.61 states per eV per atom at PBEsol's Fermi level. The density of states is averaged over much less than 0.1 eV, and a mean over that range differs from it. The phonons that couple have a logarithmic mean of 3.4 meV and a root mean square of 5.3 meV, so λ⟨ω²⟩ = 187 meV². That product goes inversely as the mass of the atoms that move, so it weighs light atoms most, and compares the strength of scattering only between crystals of like masses. The highest phonon is 34.9 meV.", "Phonons under 3.0 meV give half of λ. Phonons this soft may be real, or too soft. In our test, r²SCAN gave Cd such phonons, and over twice its measured λ. By wavevector, the 35% of the zone that couples most strongly gives half. The three lowest of the 39 branches give 88%. By the atoms that move, Ga gives 0.10, Ta gives 4.25 and Se gives 2.20.", "Transition: the isotropic Eliashberg equations give 16.0 K with an assumed repulsion of μ* = 0.13 at the phonons' root mean square energy, 17.3 K with 0.10 and 14.7 K with 0.16. McMillan's formula gives 8.7 K, and Allen and Dynes's 17.6 K.", "The anisotropic equations, which let the gap vary over the Fermi surface as it can in a clean crystal, and follow the density of states away from the Fermi level, give 15.6 K. At a quarter of that temperature, the middle 90% of the states at the Fermi level have gaps of 4.35 to 4.78 meV, a spread of 9% of their mean.", "The coupling makes the electrons 1 + λ = 7.55 times as heavy, and with that their heat capacity over the temperature is γ = 141.95 mJ/(mol K²) per formula unit. The bands alone give a plasma energy of E = 1.2 eV and a Fermi speed of v = 0.14 × 10⁶ m/s, in the mean over directions. Without defects, the London penetration depth is then ħc√(1 + λ)/E = 462 nm. Mitrović's fit gives a superconducting gap of Δ = 3.83 meV for the isotropic transition, and so a coherence length of ħv/(πΔ(1 + λ)) = 0.979 nm.", "With an eighth of the points on the mesh for the Fermi surface, λ comes out 1% lower, and the transition within 0.1 K. The full mesh's density of states is within 3% of the converged one. The phonons' own mesh wasn't refined.", "Its λ is over 1.3, and one so large is often overstated. In our test, three compounds with one got about two to three times the λ that measurements give. The Fermi level lies on a narrow peak, where the density of states is 28% above its mean over about 0.2 eV either way. The smeared phonons don't feel that peak, and scattering would wash it out, so λ may be too high.", "The remaining notes are on the crystal's structure and ground state.", "The ground state's Fermi level lies about 0.3 eV above a gap of about 0.4 eV, with 1 electron between them for every 13 atoms."], "on_the_method": {"known_error": "In our tests on 11 heavy superconductors it gave 0.4 to 3.4 times the measured transition temperatures, and typically 0.8 times. Those runs had passed the checks that this one failed."}}, "run_times": {"this_property": ["PBEsol single point, 2 runs (13 atoms): 6 s (3×3×3 k-mesh) and 16 s (7×7×7 k-mesh) on 4 vCPUs (AMD EPYC).", "PBEsol relaxation (13 atoms, 5×5×5 k-mesh, 6 steps): 18 s on 4 vCPUs (AMD EPYC).", "PBEsol+SOC DFPT electron–phonon coupling with its ground state, Boltzmann resistivity and Eliashberg equations (13 atoms, 4×4×4 k-mesh, 2×2×2 q-mesh, 12×12×12 fine k- and q-mesh): 21 min on 60 vCPUs (Intel Xeon).", "Together these used 21 vCPU-hours."]}}